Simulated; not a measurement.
{"molecule": "c-C2H4O", "what": "The cross section and rate for the ionisation of ethylene oxide by electrons, with its polarisability, in the gas", "formula": "C2H4O", "smiles": "C1CO1", "about": "Each species is calculated as one molecule in vacuum, in its lowest form found. Molecules are chosen to fill series, and some have never been made.", "series": ["The ions of ethers, in the gas"], "method": {"structure": "The lowest form found of the neutral, a singlet, from starts that the learned potential OrbMol-v2 proposed. It was relaxed in ωB97X-D3(BJ), in PySCF.", "cross_section": "The binary-encounter-Bethe (BEB) model of Kim and Rudd (Phys. Rev. A 50, 3954), a formula with no fitted constant, on the binding and kinetic energies of Hartree–Fock orbitals from PySCF 2.15.1. Those are in def2-TZVP. The level with the largest share (99%) of the orbital that ωB97X-D3(BJ)'s ion lacks is moved to ωB97M-V's vertical ionisation energy, as is any that lies above that, and the others keep Hartree–Fock's energies, which are often too deep. The rates depend strongly on those levels, so they're rougher than the peak. It's the total over all the ions that a collision gives, but leaves out excitation followed by autoionisation. Orbitals of like energies are listed together.", "on_G₀W₀'s_levels": "The same sum, on ωB97X-D3(BJ)'s orbitals in that basis, with their binding energies from PySCF's G₀W₀ (density-fitted, by analytic continuation), and with no level moved. Each estimates a band of the photoelectron spectrum, without spin–orbit coupling, though beyond about 20 eV a real band often breaks up into satellites. Levels that DFT puts deeper than 40 eV only keep DFT's energies, and are marked so. A level's make-up is Löwdin's, in the free atoms' orbitals.", "dipole_and_polarisability": "ωB97M-V without its VV10 term, in PySCF, with all electrons in x2c-TZVPPall and diffuse functions. The polarisability is the electronic part alone, from the dipole in small static fields."}, "checks_against_measurements": ["On 13 measured peak cross sections of main-group molecules (etchants, CO2 and halides of Si, Ga, Ge and Sn), BEB on Hartree–Fock's levels is off by a mean of 1.54 Å² (20.6%), and it misses the limits that were set beforehand (20% in values, 50% in their differences, and 85% of those with the right sign). Its mean signed error is -9.8%, and its largest is 3.71 Å². Its differences between related molecules are 38% off, and 10 of the 11 that are clearly not zero have the right sign. On those 13, BEB on G₀W₀'s levels is off by 22.7%, and misses the limits too. On 7 more (alcohols, oxides of nitrogen and C2H2), which are too few to judge, the two are off by 12.5% and 20.6%, or 16.1% and 19.5% with a rough value for SiMe4.", "The rates, and the cross sections away from the peak, aren't checked.", "On 240 measured photoelectron bands up to 20 eV, of 50 small closed-shell molecules with no metal (matched in order), G₀W₀ is off by a mean of 0.24 eV (1.6%) and at most 1.0 eV, which passes the limit of 3% that was set beforehand. On 58 measured first bands of closed shells, many with heavy atoms, G₀W₀ is off by a mean of 0.15 eV (1.3%) and at most 0.5 eV, which passes the limit of 3% that was set beforehand. Radicals' aren't checked.", "On 16 measured polarisabilities (of hydrides, halides, three metallocenes and OsO4), ωB97M-V is off by a mean of 0.31 Å³ (3.6%), which passes the limit of 6% that was set beforehand, as do its trends. Its mean signed error is -2.2%, and its largest is 0.93 Å³. Its differences between related molecules are 11% off, and 23 of the 23 that are clearly not zero have the right sign."], "vertical_ionisation_energy_eV": {"ωB97M-V": 10.62, "PBE0-D3(BJ)": 10.51, "r²SCAN-D4": 10.42, "B2GP-PLYP-D3(BJ)": 10.71, "CCSD(T)": 10.76}, "Hartree–Fock_orbitals_[binding_eV,kinetic_eV,electrons]": [[12.3, 45.1, 2], [12.3, 57.8, 2, "moved to the ionisation energy"], [14.8, 29.0, 2], [15.0, 50.9, 2], [18.0, 43.1, 2], [19.2, 31.7, 2], [23.5, 37.8, 2], [25.4, 52.1, 2], [38.5, 64.0, 2], [307.1, 436.0, 4], [559.7, 794.5, 2]], "BEB_cross_section_Å²": {"12 eV": 0.109, "15 eV": 0.54, "20 eV": 1.69, "30 eV": 3.72, "50 eV": 5.65, "70 eV": 6.23, "100 eV": 6.26, "200 eV": 5.18, "500 eV": 3.14, "1000 eV": 1.93}, "its_peak": {"eV": 85, "Å²": 6.31}, "BEB_rate_coefficient_for_Maxwellian_electrons_m³_per_s": {"kT = 2 eV": {"value": 8.5e-17, "with_the_methods'_highest_and_lowest_ionisation_energies": [8e-17, 9.2e-17]}, "kT = 3 eV": {"value": 8.1e-16, "with_the_methods'_highest_and_lowest_ionisation_energies": [7.9e-16, 8.5e-16]}, "kT = 5 eV": {"value": 6.1e-15, "with_the_methods'_highest_and_lowest_ionisation_energies": [6e-15, 6.3e-15]}, "kT = 10 eV": {"value": 3.7e-14, "with_the_methods'_highest_and_lowest_ionisation_energies": [3.6e-14, 3.7e-14]}}, "on_G₀W₀'s_levels": {"G₀W₀_levels_[binding_eV,kinetic_eV,electrons,make-up]": [[10.9, 60.1, 2, "80% O 2p"], [11.9, 47.4, 2, "60% C 2p, 31% O 2p"], [14.2, 29.5, 2, "53% C 2p, 44% H 1s"], [14.3, 52.3, 2, "56% O 2p, 33% C 2p"], [16.8, 44.6, 2, "34% C 2p, 29% O 2p"], [17.8, 30.1, 2, "59% C 2p, 20% H 1s"], [21.4, 38.9, 2, "38% C 2s, 29% H 1s"], [22.4, 53.3, 2, "34% C 2s, 23% O 2s"], [33.1, 63.8, 2, "48% O 2s, 21% C 2s"], [281.0, 435.5, 4, "99% C 1s", "DFT's"], [523.3, 793.9, 2, "100% O 1s", "DFT's"]], "BEB_cross_section_Å²": {"12 eV": 0.0868, "15 eV": 0.596, "20 eV": 1.88, "30 eV": 4.1, "50 eV": 6.14, "70 eV": 6.72, "100 eV": 6.72, "200 eV": 5.53, "500 eV": 3.34, "1000 eV": 2.05}, "its_peak": {"eV": 83, "Å²": 6.79}, "BEB_rate_coefficient_for_Maxwellian_electrons_m³_per_s": {"kT = 2 eV": 8.6e-17, "kT = 3 eV": 8.7e-16, "kT = 5 eV": 6.7e-15, "kT = 10 eV": 4e-14}, "agreement": "Its first level, at 10.89 eV, is 3% above ωB97M-V's vertical ionisation energy. Its peak is 8% above that on Hartree–Fock's levels, and its rate at kT = 3 eV is 6% above theirs."}, "in_ωB97M-V": {"dipole_moment_D": 1.89, "mean_polarisability_Å³": 4.25}, "atoms_in_ωB97X-D3(BJ)_Å": "C 0.000 0.000 0.000; C 1.446 0.156 -0.148; O 0.713 -0.715 -1.001; H -0.664 0.777 -0.372; H -0.393 -0.608 0.811; H 1.842 1.047 -0.629; H 2.113 -0.337 0.554", "run_times": ["ωB97X-D3(BJ) relaxations of a neutral species, with its vibrations, and its single points in four functionals and with spin–orbit coupling, and its ions at that structure, its Hartree–Fock orbitals and its dipole in small fields, in PySCF (7 atoms): 123 s on 4 vCPUs (AMD EPYC).", "ωB97X-D3(BJ) single points of a neutral and its cation, with the neutral's Hartree–Fock orbitals and G0W0 levels, in PySCF (7 atoms): 12 s on 4 vCPUs (AMD EPYC)."]}